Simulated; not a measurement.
{"formula": "Y6NiGe2", "space_group": "P-62m", "property": "electric field gradients and quadrupole couplings", "method": {"name": "r²SCAN", "program": "our DFT code", "known_error": "In our tests on 74 crystals, none a known magnet or with a U, 83 quadrupole couplings lay typically 10% from the measured ones, but small ones can be far off, and in four salts with nearly degenerate d orbitals Fe's Mössbauer splittings were mostly 1.6 to 3 times too large."}, "notes": ["The gradients are for atoms at rest. Vzz is the tensor's principal value of largest size. A coupling is the size of eQVzz/h, for the isotope's tabulated quadrupole moment Q (Stone, IAEA, INDC(NDS)-0833, 2021). A site's number counts its element's sites in the structure's order.", "The gradient at Ni is less sure than the known error says. In our repeats of gradients over 0.3 × 10²¹ V/m² that passed our other checks, our DFT code's and VASP's sizes differed by over a quarter at 17 of 48 sites of Ni and 12 of 44 of Ir, against 4% of all others.", "The gradients are those of the magnetic state, whose order, uneven filling of the orbitals or slight distortion can give a site a gradient or an asymmetry that the structure's symmetry forbids. Where it makes a site's atoms differ, the largest is given. An NQR line leaves out the hyperfine field of that order, which would split it.", "The remaining notes are on the crystal's structure and ground state.", "r²SCAN can give a metal moments that are too large, or that the real one lacks, and can choose the wrong order."], "caution": "Some of these results are doubtful; see the notes after them.", "structure": {"cell": {"a": 7.959, "c": 4.139}, "sites": [["Y", "3f", 0.4074, 0, 0], ["Y", "3g", 0.7492, 0, 0.5], ["Ni", "1a", 0, 0, 0], ["Ge", "2d", "1/3", "2/3", 0.5]], "relaxed_in": "r²SCAN", "starting_structure": "a calculated one from the Open Quantum Materials Database"}, "values": {"sites": {"Y1": {"Vzz_1e21_V_per_m2": 1.83, "asymmetry": 0.24}, "Y2": {"Vzz_1e21_V_per_m2": -1.13, "asymmetry": 0.43}, "Ni": {"Vzz_1e21_V_per_m2": 4.43, "asymmetry": 0.0, "isotope": "61Ni", "quadrupole_coupling_size_MHz": 17.3, "highest_NQR_line_MHz": 8.67}, "Ge": {"Vzz_1e21_V_per_m2": 2.1, "asymmetry": 0.0, "Vzz_axis": "along c", "isotope": "73Ge", "quadrupole_coupling_size_MHz": 9.97, "highest_NQR_line_MHz": 1.66}}}, "ground_state": {"method": "r²SCAN", "program": "our DFT code", "energy_above_hull_meV_per_atom": 69, "magnetic_order": "ferromagnetic"}, "notes_on_the_results": {"notes": ["By Löwdin's projections, Ge's p orbital along the axis of Vzz holds 1.11 electrons, and the two across it 1.14 each on average. These counts move charge from anions to cations, so they compare only between sites with like neighbours, and to about 0.03 electron. In our tests an imbalance of under 0.2 electron followed the gradient poorly.", "At Y1, Y2 and Ni, a coarser mesh of k-points may change the gradient by up to a quarter, or by 0.04 × 10²¹ V/m² where it is small."]}, "run_times": {"this_property": ["Our DFT code, r²SCAN single point with electric field gradients, 2 runs (9 atoms, spin-polarised): 97 s (2,420 k-points) and 1.7 min (960 k-points) on 16 vCPUs.", "Our DFT code, r²SCAN single point (9 atoms, 588 k-points, spin-polarised): 50 s on 16 vCPUs (Intel Xeon).", "Together these used 66 vCPU-minutes."]}}